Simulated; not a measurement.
{"material": "amorphous SiO₂/largely crystalline HfO₂ with an oxide layer of 50% Nb and 50% Tb", "family": "dipole layers between amorphous silica and largely crystalline hafnia", "design": {"dopant": "Nb", "codopant": "Tb", "share": 50}, "added_cations_1e14_per_cm2": {"Nb": 3.63, "Tb": 3.63}, "method": "Learned potentials made this structure. NEP89 quenched the two films, and PET-MAD relaxed them, and then, with every mass set to 25 u, melted the middle of the stack at 5000 K, held it at 3200 K for 4.5 ps, cooled it to 1400 K in 9 ps and then to 100 K, and relaxed it. r²SCAN in our DFT code at 500 eV (PAW, Γ point, dipole correction) then relaxed it for up to 12 steps, towards 0.12 eV/Å. Atoms tagged 0 stayed where the potentials put them, and those tagged 2 moved as one body. The undoped stacks' and crystalline oxides' values were calculated beforehand in our DFT code, with the same PAW files. A threshold shift is the vacuum step of a blank, which is the same stack with a layer of HfO₂, less this stack's. The learned potential is poor for open 4f shells, so it melted Y in place of Tb, and only the DFT relaxation tells the two apart. There Tb is trivalent, with its 4f electrons held in the core, so their levels are left out of the gap.", "check_against_measurements": {"summary": "This method missed its check against measured shifts twice. At first, against the stack with no layer, only three of La, Al, Y, Mg and Sc had the right sign, where four were asked. The blank was brought in after that, and Ti, Ta, Sr and three lanthanides were tried, the last with Y standing in for them in the melt. Differences between layers were then 0.32 V off (root mean square), where 0.25 was allowed and predicting no change gives 0.44. Against the blank, ten of the 11 shifts were too negative, and two of the three measured as positive weren't reproduced. The most negative shift was about twice the largest reported for it, and for the four new elements with negative measured shifts, differences were no better than predicting none. So the check supports a large change's direction, and not its size. Most measured doses are unknown, and two values are inferred from abstracts. The other elements, and the gap, thickness and energy, are unchecked.", "properties": {"threshold shift": {"bar": "missed, with differences between layers 0.32 V off, where 0.25 was allowed and predicting no change gives 0.44, and two of three measured positive shifts not reproduced", "least_change_taken_as_resolved": "0.75 V"}}}, "limits": "There is no silicon channel, gate metal or fixed charge, and the layer was put at the interface by hand. The potentials have no explicit long-range electrostatics. PET-MAD's energies favour large dipoles more than r²SCAN's do, so it probably exaggerates differences between layers. The slab's free faces can set its gap. The melt's height is fixed by an assumed volume for each oxide, which the added thickness mostly repeats.", "caution": "Some of these results are doubtful; see the notes after them.", "zero_of_the_shifts": "The blank only adds HfO₂ to HfO₂, which should shift nothing, yet its vacuum step lies 0.26 ± 0.05 V from that of the stack with no layer, for an unknown cause. So the zero of these shifts is unsure by about that much, and those from the blank were mostly more negative than the measured ones. This layer's mean shift is negative from the blank and positive from the stack with no layer, so the calculation doesn't show which way it moves a threshold.", "cells": 128, "threshold_shift_V": {"mean": -0.138, "standard_error": 0.072}, "added_thickness_angstrom": {"mean": 2.985, "standard_error": 0.024}, "slab_gap_r2SCAN_plus_HSE06_opening_eV": {"mean": 4.361, "standard_error": 0.039}, "energy_per_cation_from_crystalline_oxide_eV": {"mean": -0.126, "standard_error": 0.033}, "single_cells_shifts_V": [1.21, -1.48, 0.67, 0.02, -1.01, 1.02, -0.21, -0.71, 0.23, -0.38, 0.8, 1.02, -1.31, -0.36, -0.66, 0.17, -0.91, 0.03, 0.29, 0.01, -1.56, -1.74, -0.53, -0.13, 0.85, -0.59, -1.05, -0.94, -0.55, 0.58, 1.63, -0.54, -1.78, 0.44, 0.31, 0.1, -0.06, 0.29, -0.34, -0.22, -1.14, 1.75, -0.05, -0.17, 0.02, -0.13, 0.48, 0.74, 0.96, 0.34, -0.3, 0.42, 0.14, -0.32, 1.02, -0.05, 0.99, 0.18, 1.13, 0.22, 0.77, -0.47, -0.21, -0.69, -0.6, 1.17, -1.11, 0.4, -1.63, 0.58, -0.05, 1.56, 1.06, -0.78, -0.3, -0.04, -0.3, 0.7, -1.58, -1.35, 0.48, 0.16, -0.25, -0.48, 0.55, -1.09, 0.08, 1.28, -0.06, -1.84, -0.38, -0.68, 0.08, -0.28, 2.1, 0.32, 0.21, -0.32, -0.45, -0.98, -1.17, 0.26, 0.41, -0.15, 0.43, -1.81, 0.04, -0.35, -0.97, -1.03, -0.78, -0.85, -0.69, -0.5, 0.08, -0.36, -0.42, -1.54, -0.35, 0.23, 0.15, -0.4, 0.64, 0.2, -2.04, -0.65, -0.02, -0.41], "report": "Means over 128 cells, each ± its standard error. Learned potentials melted, quenched and relaxed them, and r²SCAN relaxed their middles further.\nThreshold shift from the blank: −0.14 ± 0.07 V. Single cells scatter by 0.81 V, with quartiles of −0.61, −0.13 and +0.32 V.\nThat is a dipole of −0.05 ± 0.03 D for each added cation, counted positive where the hafnia's side is positive.\nFrom the stack with no layer, the shift would be +0.13 ± 0.08 V. The check against measurements didn't settle which zero is better. The two zeros give opposite signs here.\nFormal ionic charges on the same atoms, with no electronic screening, would give +0.08 ± 0.33 V from the blank.\nIn 4 of the cells, HSE06 at fixed atoms moves the shift by +0.02 ± 0.02 V. That isn't included.\nNo measured shift was compared for Nb.\nNo measured shift was compared for Tb.\nNb: effective coordination number 4.6, with Nb–O bonds of 1.92 Å. Of its oxygens, 23% also bind Si and 53% Hf. Its depths have a standard deviation of 1.7 Å.\nTb: effective coordination number 5.3, with Tb–O bonds of 2.27 Å. Of its oxygens, 35% also bind Si and 50% Hf. Its depths have a standard deviation of 1.9 Å.\nAgainst the stack with no layer, Si–O–Si bridges change by −1.2 ± 0.2 a cell, and oxygens on just one Si by +2.4 ± 0.4. Against the blank, whose HfO₂ itself opens about two bridges, they change by +0.8 ± 0.2 and −1.7 ± 0.4.\nThickness added to the stack with no layer: +2.98 ± 0.02 Å. The melt was held 2.97 Å taller, by an assumed 41.0 Å³ for each added cation with its oxygen, so this thickness mostly repeats an input.\nGap of the whole slab: 4.36 ± 0.04 eV, against 5.09 in the blank. It is r²SCAN's mean of 3.24 eV, plus the 1.12 eV that HSE06 adds in 4 of the cells.\nIn r²SCAN the highest filled state lies 95% on O, with 27% in the two unmelted outer layers. In r²SCAN the lowest empty state lies 61% on Nb, 33% on O, with 2% in the two unmelted outer layers. A state's shares are as our DFT code divides it among the atoms, and another division would give other shares.\nEnergy to take in a cation from Nb₂O₅ (space group 15, relaxed in r²SCAN in VASP) and Tb₂O₃ (space group 206, relaxed in r²SCAN in VASP): −0.13 ± 0.03 eV. It includes what the fast quench leaves in the glass.\nThe learned potential is poor for open 4f shells, so it melted Y in place of Tb, and only the DFT relaxation tells the two apart. There Tb is trivalent, with its 4f electrons held in the core, so their levels are left out of the gap.\nr²SCAN's root mean square force on the melted atoms was 0.20 eV/Å before it relaxed them. The largest force left in a cell has a median of 0.11 eV/Å, and is at most 2.25.", "notes_on_the_results": {"known_limit": "Where our DFT code holds a lanthanide's 4f shell in the core, it uses pslibrary's PAW files with an added f projector. That projector was set by agreement with VASP, so a repeat in VASP isn't wholly independent. "}, "run_times": ["melt and quench of 2 cells with the learned potential PET-MAD, 64 runs (168 atoms): 2,110 to 5,756 s each on 4 vCPUs (AMD EPYC, Intel Xeon).", "r²SCAN relaxation in our DFT code, 128 runs (168 atoms): 141 to 1,227 s each on 16 vCPUs (AMD EPYC, Intel Xeon).", "HSE06 single point in our DFT code, 4 runs (168 atoms): 643 to 1,823 s each on 16 vCPUs (AMD EPYC, Intel Xeon)."]}